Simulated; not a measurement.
{"formula": "K2EuP4O12", "space_group": "I-4", "property": "refractive index and optical absorption", "method": {"name": "r²SCAN by independent particles, moved to HSE06's gap, without excitons, local fields, phonons or spin–orbit coupling", "program": "dft", "known_error": "We have no test on magnets, and in our tests on 54 other crystals with direct gaps over 1.2 eV, it missed the refractive index measured below the gap by 3% on average."}, "notes": ["The onsets share the error of HSE06's gap. In our tests on three rock-salt chalcogenides of divalent europium, HSE06's gap was 1 to 1.5 eV narrower than the measured one, and we have no test on its other compounds.", "The remaining notes are on the crystal's structure and ground state.", "r²SCAN can make the volume of a compound of divalent Eu 5% too small.", "r²SCAN puts europium's filled 4f states too high, so the real gap may be much wider than r²SCAN's.", "r²SCAN can choose the wrong magnetic order, or give one to a crystal that really has none."], "caution": "Some of these results are doubtful; see the notes after them.", "structure": {"cell": {"a": 7.426, "c": 10.162}, "sites": [["K", "4e", 0, 0, 0.1735], ["Eu", "2c", 0, 0.5, 0.25], ["P", "8g", 0.1583, 0.22, 0.5341], ["O", "8g", 0.0542, 0.8043, 0.565], ["O", "8g", 0.1121, 0.6923, 0.0408], ["O", "8g", 0.189, 0.7523, 0.3365]], "relaxed_in": "r²SCAN", "starting_structure": "a guess, made by putting other elements into another crystal's structure, and relaxing or resizing it with learned potentials"}, "values": {"refractive_index_at_long_wavelengths": 1.55, "electronic_permittivity": 2.41, "refractive_index_at_589_nm": 1.56, "refractive_index_at_589_nm_by_polarisation": {"across c": 1.56, "along c": 1.57}, "birefringence_at_long_wavelengths": 0.01, "birefringence_at_589_nm": 0.01, "abbe_number": 56, "onset_of_direct_absorption_at_1_per_μm_eV": 4.36, "onset_above_band_gap_eV": 1.53, "onset_of_direct_absorption_at_10_per_μm_eV": 4.46, "direct_absorption_at_589_nm_per_μm": 0, "efficiency_of_an_ideal_solar_cell_0.5_μm_thick_by_direct_absorption_percent": 0.6}, "ground_state": {"method": "r²SCAN", "program": "dft", "energy_above_hull_meV_per_atom": 3, "magnetic_order": "ferromagnetic", "kind_of_order_is_decided_in_this_method": false}, "notes_on_the_results": {"notes": ["Every transition is moved up by 2.13 eV, which makes the least direct gap 2.83 eV, as in HSE06. That is also its band gap.", "The transition across r²SCAN's least direct gap, at Γ, is forbidden or nearly so: its Kane energy 2|p|²/m is under 0.01 eV. No transition at that point up to 3.0 eV higher has a mean Kane energy of 1 eV.", "Direct absorption that is under 1 per μm, but can still matter in a thick piece, begins at the least direct gap of 2.83 eV.", "The polarisations' onsets lie close together: their spread, from where one reaches 1 per μm to where all do, is 0.03 eV.", "Up to 10 eV, the mean ε₂, smoothed by 0.1 eV, has peaks of 0.48 at 4.5 eV and 0.34 at 5.3 eV.", "Sunlight (AM1.5G) offers 2.9 mA/cm² above the band gap of 2.83 eV, of which a film 500 nm thick on a mirror, with no reflection at its front, absorbs 0.2. With only the radiative loss of a perfect absorber with that gap, a film's efficiency would be 0.6%. That is as uncertain as the absorption near the edge.", "The shift exceeds the gap that it corrects, so the strength of the absorption near the edge is uncertain. Where that absorption is strong, the index is uncertain too, even at long wavelengths. In a magnet one shift for all transitions is crude, and those within an ion's own shell, which colour many such crystals, are missing. r²SCAN misplaces the f levels of Eu, so the transitions from or to them are unreliable.", "The remaining notes are on the crystal's structure and ground state.", "The magnetic order is undecided, since the lowest states are too close to rank with confidence. The spins lie 7.3 Å or more apart and hardly couple, so they would be paramagnetic at all but the lowest temperatures."]}, "run_times": {"this_property": ["HSE06 single point with band energies (19 atoms, 3×3×3 k-mesh, bands at 4 k-points, spin-polarised): 47 s on 16 vCPUs (Intel Xeon).", "r²SCAN single point with independent-particle optics (19 atoms, 6×6×6 k-mesh, 139 bands, k·p interpolation between the k-points, spin-polarised): 83 s on 16 vCPUs (Intel Xeon).", "r²SCAN single point with independent-particle optics (19 atoms, 6×6×6 k-mesh, 1 k-point for the optics, 37 empty bands, spin-polarised): 94 s on 16 vCPUs (Intel Xeon).", "Together these used 60 vCPU-minutes."]}}